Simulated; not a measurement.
{"film": "amorphous In–Ga–Zn oxide (In:Ga:Zn = 1:1:4)", "defect": "one added H", "method": "Plane-wave PAW DFT in VASP 6.6.1, with the potentials In_d, Ga_d_GW, Zn, O and H, at 450 eV, in a periodic amorphous cell of about 72 metal atoms, made self-consistent at the one k-point (¼, ¼, ¼). Each run begins with a rough one in PBEsol, which in a charged cell gives a BRMIX warning, as it starts from neutral atoms. Every run is a single point at a structure that r²SCAN relaxed in our DFT code, in a cell that a learned potential had quenched. A defect's structure is a minimum from a search about one site. It needn't be the lowest there, nor its charge the stable one. The cell has one defect for about 100 O, and a uniform background cancels any charge. Its O are matched to the perfect film's by the least movement, which also names any vacant site, and a distance from the defect is from the nearest of that site and its H. r²SCAN and LAK are meta-GGAs, and HSE06 is a screened hybrid. A quadrupole coupling, as NMR sees it, is C_Q = eQV_zz/h, where V_zz is the largest principal value in size of the electric field gradient at the nucleus, with the atoms at rest and no spin. η is that tensor's asymmetry, from 0 to 1, and near 1 the sign of C_Q means little. Q is 2.85783 for ²H, −25.58 for ¹⁷O, 772 for ¹¹⁵In, 107 for ⁷¹Ga and 122 for ⁶⁷Zn, in mb (Pyykkö, Mol. Phys. 116, 1328, 2018), the last good to 8%. The cores are frozen, so their polarisation is left out. The atoms described are any H, any hydroxyl's O, the nearest metal to any H on metal and, where electrons are trapped, the nearby metal or pair of metals whose spheres gain most s electrons in r²SCAN. Beside an H, those must also match the metals that hold the electrons in our DFT code. If that leaves no O or no metal, the most changed one is added, which is that within 4 Å whose 1s level the defect moves most, up or down. In, Ga and Zn count as bonded to O within 2.65, 2.35 and 2.5 Å, and to H within 2.45, 2.2 and 2.25, and H to O within 1.3.", "film's_making": "The film is modelled by 6 cubic, periodic and stoichiometric cells of 156 atoms, with no surface and no hydrogen of their own. A learned potential cooled each from a melt, at 10 K/ps from 1,900 to 700 K, at no pressure. 2 more of this film's cells were dropped for beginning to crystallise. r²SCAN relaxed the cells to zero pressure, though a cube keeps a shear stress of about 1 GPa, and aged them: it put a vacancy (neutral, and +2) or a proton at each O, or a hydride beside each metal atom, relaxed, undid that and relaxed again, and kept any form that was over 0.04 eV lower with no O–O or metal–metal bond. A wider search can still find lower ones. A sputtered or ALD film isn't made so, and its structure may differ.", "known_errors": "Against PySCF's r²SCAN with all electrons in 11 small molecules, the gradients at In, Ga and Zn were on average 10 to 12% too small with the usual potentials, and 2 to 4% with semicore ones, which free the next s and p shells. With either they were about 4% too small at O, and 3% too large at H. In four cells of amorphous InGaZnO₄, semicore potentials raised In's by 10%, Ga's by 9% and Zn's by 4%. No value here is corrected for that. In five defects' cells with the usual potentials, a cutoff of 600 eV or four k-points moved an element's in r²SCAN by under 1% on average. No larger cell was tried, and no second code has repeated a film.", "lab_check": "Against seven measured couplings of Zn, Ga and O in crystalline oxides and hydroxides, r²SCAN's median miss was 20%, which misses our bar of 15%, LAK's 20% and HSE06's 18%. r²SCAN's were 20 to 26% too small at three Ga, 43% at the one Zn, and up to 17% too large at three O. With semicore potentials, which we tried afterwards, its median miss was 18%. We found none at In or H, or in a film.", "series": "Quadrupole couplings: added H atoms in amorphous In–Ga–Zn oxide (In:Ga:Zn = 1:1:4)", "cell": {"name": "cell 4, site 118", "atoms_with_no_defect": "In12 Ga12 Zn48 O84", "side_Å": 12.52, "film's_density_g/cm³": 5.7}, "charge": "−1", "hydrogen_is": "H on metal", "atoms_within_4_Å_of_the_defect_or_described_below,_by_their_numbers_in_this_cell,_xyz_in_Å": "H 156: 0.00 0.00 0.00; In 7: -1.70 -0.23 0.46; Ga 19: -0.02 -1.44 -1.86; O 90: 1.05 -2.14 -0.59; Zn 68: 2.31 -1.11 0.52; O 146: -2.10 1.24 -1.21; Zn 53: -0.34 1.87 -1.95; O 144: 1.13 2.39 -0.90; O 76: -1.88 -1.61 -1.54; O 116: -0.06 0.11 -2.94; O 152: 1.47 -1.64 2.16; O 149: -1.82 0.85 2.35; O 141: -1.76 -1.99 1.76; Ga 20: 2.68 1.52 -1.06; In 8: 0.09 -3.02 1.30; O 155: 3.19 0.66 0.49; O 118: 1.03 1.37 2.86; Zn 34: -0.57 2.36 2.53; Ga 18: 1.38 -0.32 3.46; Zn 59: 2.64 1.92 2.04; In 2: -2.39 0.05 -3.03; O 132: -3.81 0.15 0.67; O 81: -0.91 3.64 1.05; O 72: 2.82 0.67 -2.71", "about_this_form": ["This form came from a search for H on metal, which usually isn't the lowest at this charge: in r²SCAN a hydroxyl beside a metal–metal bond is often lower."], "nuclei": [{"nucleus": "²H of atom 156", "is": "an H on metal", "neighbours_(and_how_many_O_each_metal_has)": "In at 1.77 Å (5 O); nearest O at 2.45 and 2.72 Å", "C_Q_MHz": {"r²SCAN": 0.05, "LAK": 0.052, "HSE06": 0.051}, "η": {"r²SCAN": 0.12, "LAK": 0.11, "HSE06": 0.13}}, {"nucleus": "¹⁷O of atom 90", "is": "the most changed O within 4 Å", "neighbours_(and_how_many_O_each_metal_has)": "Ga at 1.80 Å (4 O), Zn at 1.97 Å (4 O), In at 2.30 Å (6 O)", "from_the_defect_Å": 2.45, "in_the_perfect_film": "Ga at 1.82 Å (4 O), Zn at 2.00 Å (4 O), In at 2.25 Å (6 O), In at 2.57 Å (6 O)", "moved_from_there_Å": 1.31, "in_the_perfect_film_in_r²SCAN": {"C_Q_MHz": 3.6, "η": 0.61}, "C_Q_MHz": {"r²SCAN": -3.96, "LAK": -3.83, "HSE06": -4.08}, "η": {"r²SCAN": 0.87, "LAK": 0.87, "HSE06": 0.85}}, {"nucleus": "¹¹⁵In of atom 7", "is": "the nearest metal to an H on metal", "neighbours": "O at 2.15, 2.18, 2.19, 2.26 and 2.43 Å; H at 1.77 Å; nearest metal Zn at 3.10 Å", "from_the_defect_Å": 1.77, "in_the_perfect_film": "O at 2.16, 2.17, 2.19, 2.19, 2.25 and 2.36 Å; nearest metal Ga at 3.01 Å", "moved_from_there_Å": 0.24, "in_the_perfect_film_in_r²SCAN": {"C_Q_MHz": 184, "η": 0.16}, "C_Q_MHz": {"r²SCAN": -331, "LAK": -329, "HSE06": -346}, "η": {"r²SCAN": 0.58, "LAK": 0.57, "HSE06": 0.58}}], "other_atoms_within_4_Å": {"columns": "the atom (and its neighbours), its distance from the defect in Å, C_Q in MHz in the perfect film in r²SCAN, the same here in r²SCAN, LAK and HSE06, and η here in r²SCAN", "rows": ["Ga 19 (4 O) 2.35 -18.7 -25.3 -25.4 -26.5 0.42", "Zn 68 (4 O) 2.62 -14.2 17.1 17.4 17.4 0.29", "O 146 (In3Zn2, was In3Zn) 2.72 1.66 1.75 1.66 1.78 0.42", "Zn 53 (4 O) 2.73 24.3 28.0 28.5 28.4 0.35", "O 144 (GaZn2) 2.79 4.33 4.65 4.24 4.85 0.34", "O 76 (In2GaZn) 2.91 -2.92 -2.88 -2.83 -2.91 0.57", "O 116 (InGaZn2) 2.94 2.82 2.82 -2.71 2.93 0.95", "O 152 (InGaZn) 3.08 -3.96 -3.75 -3.51 -3.93 0.95", "O 149 (In2Zn2) 3.09 2.37 -2.14 -2.02 -2.21 0.49", "O 141 (In3, was In3Zn) 3.19 1.43 -2.19 -2.02 -2.36 0.84", "Ga 20 (4 O) 3.26 13.2 13.6 13.7 14.2 0.53", "In 8 (6 O) 3.29 236 199 200 208 0.18", "O 155 (GaZn2, was GaZn3) 3.29 2.62 2.88 2.75 2.97 0.20", "O 118 (GaZn2) 3.33 5.23 5.42 4.98 5.60 0.52", "Zn 34 (4 O) 3.50 -19.2 -17.6 -17.8 -18.5 0.51", "Ga 18 (4 O) 3.74 13.3 9.9 9.9 10.2 0.88", "Zn 59 (4 O) 3.85 -21.4 -20.5 -20.6 -21.3 0.53", "In 2 (6 O) 3.86 87 89 89 95 0.51", "O 132 (In3Zn) 3.87 2.37 2.25 2.11 2.40 0.81", "O 81 (Zn4) 3.89 2.06 2.33 2.13 2.47 0.75", "O 72 (GaZn3) 3.97 -2.50 -2.41 -2.26 -2.54 0.76"]}, "run_times": ["r²SCAN ground state, with core levels and field gradients, in VASP, 2 runs (156 to 157 atoms): 530 to 666 s each on 16 vCPUs (AMD EPYC).", "LAK ground state, with core levels and field gradients, in VASP (157 atoms): 924 s on 16 vCPUs (AMD EPYC).", "HSE06 ground state, with core levels and field gradients, in VASP (157 atoms): 2,713 s on 16 vCPUs (AMD EPYC)."]}